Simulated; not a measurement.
{"formula": "Gd2CBr2", "space_group": "P-3m1", "property": "magnetic ground state among collinear orders", "method": {"name": "r²SCAN+rVV10", "program": "dft", "known_error": "On compounds whose moments are Gd's in our tests, it told rightly whether a magnet has a net moment or is an antiferromagnet in 74 of 88, and gave a net moment to 14 of the 68 antiferromagnets. Its competing phases and elements may have used any of our builds. Put on one zero, their energies agreed within 0.13 meV per atom in nine of ten, but about one magnetic run in fifty ended in another state."}, "notes": ["The moments are spins alone, and a site's is that within a sphere whose radius is about 0.4 of its atom's shortest bond."], "caution": "Some of these results are doubtful; see the notes after them.", "structure": {"cell": {"a": 3.794, "c": 9.787}, "sites": [["Gd", "2d", "1/3", "2/3", 0.1387], ["C", "1a", 0, 0, 0], ["Br", "2d", "1/3", "2/3", 0.6635]], "relaxed_in": "r²SCAN+rVV10", "starting_structure": "a calculated one from the Alexandria database"}, "values": {"magnetic_order": "ferromagnetic", "kind_of_order_is_decided_in_this_method": false, "net_moment_μB_per_formula_unit": 14.0, "magnetisation_T": 1.34, "site_moments_μB": {"Gd": 6.95, "C": -0.19}, "list_of_orders": [{"order": "spins opposed in 1/3 of the Gd–Gd pairs at 3.49 Å and 2/3 at 7.40 Å", "energy_meV_per_magnetic_atom": -0.6}, {"order": "spins opposed in 1/3 of the Gd–Gd pairs at 3.49 Å and 1/3 at 7.40 Å", "energy_meV_per_magnetic_atom": -0.1}, {"order": "spins opposed in none of the Gd–Gd pairs at 3.49 Å and all at 7.40 Å", "energy_meV_per_magnetic_atom": 0.0}, {"order": "parallel spins", "energy_meV_per_magnetic_atom": 0}, {"order": "spins opposed in all of the Gd–Gd pairs at 3.49 Å and none at 7.40 Å", "energy_meV_per_magnetic_atom": 3.6}]}, "ground_state": {"method": "r²SCAN+rVV10", "program": "dft", "energy_above_hull_meV_per_atom": 15}, "notes_on_the_results": {"notes": ["By their coarse meshes of k-points, the list's energies can be several meV off.", "The magnetic order is undecided, since the lowest states are too close to rank with confidence. One of them has opposed spins and no net moment, and the values are for another.", "No state is clearly lower than this one, of those found from 14 collinear starts. The list's distances and energies, per Gd, are from rougher runs with fewer k-points, on the structure relaxed from parallel spins. With the two compared states relaxed and with the full k-points, the best other state lies 0.3 meV per Gd lower. That is so slight that parallel spins are shown by convention. The gap depends on the order: in r²SCAN+rVV10 and on the same k-points, another state, with opposed spins and no net moment, has a gap that is 0.44 eV wider. The list leaves out further states, from +2.8 up.", "At its size, the gap in r²SCAN+rVV10 is typically 20 to 40% too narrow, by our tests, and can be under half the real one."]}}